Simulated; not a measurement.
{"formula": "VCo2Ni2", "space_group": "C2/m", "property": "magnetocrystalline anisotropy and orbital moments", "method": {"name": "r²SCAN with spin–orbit coupling, in the projected form, by second variation, summed by tetrahedra, without the spins' canting", "program": "dft", "known_error": "On 20 ferromagnetic metals in our tests, given their measured structures and orders, it had the measured easy direction for 16 and the anisotropy constant within a factor of two for 10, but another order can reverse its sign. r²SCAN has no unique form for spins that can tilt. On 60 random magnets with small cells, in the DFT code but with smearing, older PAW data and coarser k-meshes, the spin–orbit part in its multicollinear form, which we trust less, differed from the projected form's by a median of 21%, and had the other sign for 6."}, "notes": ["The anisotropy field is 2K/M, the magnetic hardness is √(K/μ₀M²), and the bound on the energy product is for a coercivity as large as that field.", "The anisotropy is for 0 K, and includes the dipolar energy. We haven't tested the orbital moments against measurements.", "The remaining notes are on the crystal's structure and ground state.", "r²SCAN puts the magnetic metals Cr, Fe and Co too low in energy beside many of their compounds, so one that has been made can seem unstable, most of all where that element is among its competing phases.", "r²SCAN can give a metal moments that are too large, or that the real one lacks, and can choose the wrong order."], "caution": "Some of these results are doubtful; see the notes after them.", "values": {"anisotropy_constant_MJ_per_m3": 0.35, "anisotropy_energy_meV_per_magnetic_atom": 0.024, "easy_axis": "[0.37 0 1]", "hard_axis": "b", "direction_is_clear_of_the_k_point_error": true, "anisotropy_field_T": 1.1, "magnetic_hardness_parameter": 0.85, "bound_on_the_energy_product_kJ_per_m3": 122, "spin_magnetisation_T": 0.78, "orbital_moments_μB": {"spins along [0.37 0 1]": {"V": -0.019, "Co": 0.077, "Ni": 0.034}, "spins along [301]": {"V": -0.007, "Co": 0.068, "Ni": 0.028}}}, "structure": {"cell": {"a": 7.671, "b": 3.592, "c": 5.43, "beta": 132.53}, "sites": [["V", "2a", 0, 0, 0], ["Co", "4i", 0.406, 0, 0.2135], ["Ni", "4i", 0.2005, 0, 0.6027]], "relaxed_in": "r²SCAN", "starting_structure": "a calculated one from the Alexandria database"}, "ground_state": {"method": "r²SCAN", "program": "dft", "energy_above_hull_meV_per_atom": 81, "magnetic_order": "ferrimagnetic"}, "notes_on_the_results": {"notes": ["In the calculated order, spins are parallel out to 2.46 Å, and opposed in all of the Co–V pairs at 2.49 Å and in all of the Ni–V pairs at 2.50 Å. The real crystal's pattern can be another.", "Spin–orbit coupling is added to the collinear state by second variation. In r²SCAN the spin moments within atomic spheres are V −0.57, Co 1.76, Ni 0.55 μB. The magnetic atoms are taken to be those of V, Co and Ni.", "The easiest direction is [0.37 0 1]. Spins along [301] cost 0.0244 meV per magnetic atom more, and along b, the hardest, 0.0690. The barrier between the first two is K = 0.355 MJ/m³, to within about 0.029 from the k-points and how they are summed.", "In meV per magnetic atom, the energy along [301] less that along [0.37 0 1] is made of +0.0148 from spin–orbit coupling in second variation with smearing, +0.0017 from removing the smearing and +0.0079 from the dipolar fields between the atoms (without a sample's shape). Half the change in each element's spin–orbit energy is V +0.0100, Co +0.0567, Ni −0.0513. That splits what two elements cause together equally between them, and would add up to the first part if second order were exact.", "Orbital moments are means over a site's atoms, projected on orthogonalised (Löwdin) atomic orbitals, in second variation, and positive where parallel to the atom's spin.", "The elements' parts nearly cancel, so second variation may be far off a self-consistent result.", "The dipolar part is summed over the spin density of the run without spin–orbit coupling. It leaves out each atom's field on itself, taking an atom to be all the points that lie nearest to it. With touching spheres as the atoms, it would be +0.0080 meV per magnetic atom, in place of +0.0079.", "In its projected form, r²SCAN sees the spin density only along the direction that is being tested, so a tilt of the spins away from that direction has no exchange field. Symmetry lets the spins cant when they lie along some of these directions. The projected form leaves out the energy of that canting, which can exceed the whole anisotropy, and reverse its sign.", "The finest k-mesh has 6,912 points. The directions' energies are summed on it by tetrahedra, which have no smearing but converge more slowly with the k-mesh. The density, the spin and orbital moments and the elements' shares have a Gaussian smearing of 0.1 eV. The PAW data and the cutoff, of 561 eV, are the defaults of the DFT code."]}, "run_times": {"this_property": ["r²SCAN single point (5 atoms, 864 k-points, spin-polarised): 72 s on 4 vCPUs (Intel Xeon).", "NumPy and SciPy, dipolar sum over the spin density: 5 s on 4 vCPUs (Intel Xeon).", "r²SCAN single point with force-theorem magnetic anisotropy, continued from the converged state (5 atoms, 864 k-points, 6,912-point k-mesh for the non-self-consistent bands, spin-polarised): 13 min on 4 vCPUs (Intel Xeon).", "Together these used 56 vCPU-minutes."]}}